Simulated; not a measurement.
{"formula": "Ba2MgBr6", "space_group": "P2_1/c", "property": "effective masses", "method": {"name": "r²SCAN+rVV10 without spin–orbit coupling or phonons, as the bare bands' conductivity masses, averaged over each edge's carriers at 300 K", "program": "The DFT code and BoltzTraP2 26.3.1", "known_error": "In our tests against HSE06 with spin–orbit coupling, r²SCAN's mean masses were 8% off for the electrons of 12 semiconductors and 13% off for the holes of nine, which were mostly too light."}, "notes": ["A carrier's mass is the harmonic mean over directions.", "The distance to the next band is the least at one k-point, among the states within 0.1 eV of the edge.", "The remaining notes are on the crystal's structure and ground state.", "The gap of a halide in r²SCAN+rVV10 is typically 25 to 35% too narrow, by our tests."], "structure": {"cell": {"a": 6.942, "b": 8.222, "c": 12.094, "beta": 123.51}, "sites": [["Ba", "4e", 0.2854, 0.1036, 0.743], ["Mg", "2a", 0, 0, 0], ["Br", "4e", 0.1616, 0.019, 0.2538], ["Br", "4e", 0.2116, 0.7055, 0.0479], ["Br", "4e", 0.3678, 0.1673, 0.046]], "relaxed_in": "r²SCAN+rVV10", "starting_structure": "a calculated one from the Alexandria database"}, "values": {"electron_mass_mₑ": 0.36, "electron_masses_by_direction_mₑ": {"along b": 0.34, "at 10° from a": 0.36, "at 10° from the normal to the ab plane": 0.4}, "electron_density_of_states_mass_mₑ": 0.35, "effective_density_of_conduction_states_at_300_K_per_cm3": 5.2e+18, "conduction_bottom_at": "Γ", "distance_to_the_next_conduction_band_eV": 0.26, "hole_mass_mₑ": 2.0, "hole_masses_by_direction_mₑ": {"at 19° from a": 0.92, "along b": 3.9, "at 19° from the normal to the ab plane": 6.0}, "hole_density_of_states_mass_mₑ": 2.3, "effective_density_of_valence_states_at_300_K_per_cm3": 9e+19, "valence_top_at": "Γ", "distance_to_the_next_valence_band_eV": 0.03}, "ground_state": {"method": "r²SCAN+rVV10", "program": "dft", "energy_above_hull_meV_per_atom": 7, "magnetic_order": "none"}, "run_times": {"this_property": ["r²SCAN+rVV10 single point with band energies, 6 runs (18 atoms, 24 k-points): from 11 s (bands at 33 k-points) to 52 s (bands at 320 k-points) on 16 vCPUs (Intel Xeon), summing to 3.3 min.", "BoltzTraP2, band interpolation and Boltzmann transport (18 atoms, 12 bands, 554 irreducible k-points): 14 s on 4 vCPUs (Intel Xeon).", "Together these used 54 vCPU-minutes."]}}